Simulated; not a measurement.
{"formula": "ZnO", "space_group": "P6_3mc", "property": "point defect", "of": {"defect": "Mg on Zn's site", "site": ["Zn", "2b", "1/3", "2/3", 0.1665]}, "method": {"name": "HSE06 supercell at one k-point, with the atoms held where r²SCAN left them after a search in PBEsol, and corrected for its size", "program": "VASP 6.6.1, with our DFT code for the band gap and the permittivities, and pydefect 0.10.1 for the correction"}, "notes": ["VASP then ran HSE06 on one of the defect's structures and on the perfect cell, with the atoms held. Those are the states that were stable in r²SCAN or might become so, and the hybrid hasn't tested any other charge. The valence-band top is the perfect cell's highest level, moved by r²SCAN's step from its k-point to the true top, and the gap of 2.4 eV is HSE06's by our DFT code.", "An electron that might trap itself beside it wasn't sought. Only the nearest neighbours are listed, so longer bonds may be left out.", "The remaining notes are on the crystal's structure and ground state.", "A crystal with this formula and space group has been made, but this one began from another, predicted structure, and needn't have the same arrangement of atoms.", "The gap of an oxide of Zn, Cd, In or tetravalent Sn in r²SCAN is often half the real one."], "caution": "Some of these results are doubtful; see the notes after them.", "structure": {"cell": {"a": 3.224, "c": 15.732}, "sites": [["Zn", "2a", 0, 0, 0], ["Zn", "2b", "1/3", "2/3", 0.1665], ["Zn", "2b", "1/3", "2/3", 0.8333], ["O", "2a", 0, 0, 0.1252], ["O", "2b", "1/3", "2/3", 0.292], ["O", "2b", "1/3", "2/3", 0.9588]], "relaxed_in": "r²SCAN", "starting_structure": "a calculated one from the Open Quantum Materials Database"}, "values": {"host_band_gap_eV": 2.44, "stable_charges": [0], "transition_levels": []}, "ground_state": {"method": "r²SCAN", "program": "our DFT code", "energy_above_hull_meV_per_atom": 6, "magnetic_order": "none"}, "notes_on_the_results": {"notes": ["Charges from +2 to −2 were calculated, in a supercell of 108 atoms whose images lie 9.7 Å apart. There, at one mean-value k-point, away from Γ, VASP relaxed 17 defect structures with PBEsol, and then, with r²SCAN, the best at each charge that the defect held. A relaxation stops, often at its first step in the second functional, once it is predicted to gain under 4 meV more in the first or 8 meV in the second, and that gain is counted. One that runs out of steps may have up to 50 meV left. The size correction (after Kumagai and Oba) uses a static permittivity of 9.1 to 9.4 by axis. Of three sites it is on the one that is lowest at a charge of 0, by 0.01 and 0.01 eV in PBEsol. Its other charges were started only there, and on another site its levels may differ.", "The defect is neutral at every Fermi level, with no level found in the gap. No positive state was found to be stable in the gap. No negative state was found to be stable in the gap.", "Counting from the valence-band top, the study from r²SCAN's energies, in the same gap, has no level in the gap.", "At a charge of 0, it has 4 O at 1.96 Å, where Zn had 4 O at 1.97 Å.", "HSE06 often makes so wide a gap too narrow, by a few tenths of an eV or, in the widest, by over 2 eV, so levels may lie further from one edge or both than is given, and one just inside the true gap may be missed.", "The remaining notes are on the crystal's structure and ground state.", "The crystal lies 6 meV per atom above another structure of this formula, a measured one (COD 2300450) in space group P6_3mc too but with its atoms arranged differently."], "on_the_method": {"known_error": "This sort of defect wasn't checked systematically, but donors' levels deeper than 0.1 eV were 0.3 eV from measured ones on average, and anion vacancies' 0.5 eV."}}, "run_times": {"this_property": ["Our DFT code, r²SCAN single point (12 atoms, 98 k-points): 8 s on 4 vCPUs (AMD EPYC).", "Our DFT code, HSE06 single point (12 atoms, 162 k-points): 40 s on 16 vCPUs (AMD EPYC).", "Our DFT code, r²SCAN single point with band energies (12 atoms, 162 k-points, bands at 4 k-points): 9 s on 4 vCPUs (AMD EPYC).", "Our DFT code, r²SCAN DFPT Γ-point phonons, permittivity and Born charges with their ground state (12 atoms, 200 k-points, 675-point k-mesh for the density and further k-points of its own for the field's response): 90 s on 16 vCPUs (AMD EPYC).", "pydefect, finite-size charge corrections, 14 runs: 2 to 5 s each on 4 vCPUs (AMD EPYC), summing to 41 s.", "Its runs, timed or not, include those on the perfect crystal, and the semilocal search for the defect's structures."]}}